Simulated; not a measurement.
{"formula": "KAsBrF3", "space_group": "P-1", "property": "refractive index and optical absorption", "method": {"name": "r²SCAN by independent particles, moved to HSE06's gap, without excitons, local fields, phonons or spin–orbit coupling", "program": "dft", "known_error": "In our tests on 54 crystals with direct gaps over 1.2 eV, it missed the refractive index measured below the gap by 3% on average, while Abbe numbers were about a quarter too high, and absorption near the edge was often only half the measured."}, "notes": ["Local fields, which are strong in a molecule or a molecular ion, would lower the index most along its bonds, and can halve the birefringence.", "The onsets rest on HSE06's gap, which is too narrow in such halides, and leave out excitons, which lower a real edge and so take back part of that error. In our tests on five, that gap lay from 1.5 eV under the measured edge of absorption to 0.3 above it.", "Coordinates of k are in the reciprocal axes of the conventional cell.", "The remaining notes are on the crystal's structure and ground state.", "The gap of a halide in r²SCAN is typically 25 to 35% too narrow, by our tests."], "caution": "Some of these results are doubtful; see the notes after them.", "values": {"refractive_index_at_long_wavelengths": 1.72, "electronic_permittivity": 2.95, "refractive_index_at_589_nm": 1.76, "refractive_index_at_589_nm_by_polarisation": {"at 50° from a": 1.62, "at 27° from c": 1.8, "at 28° from b": 1.83}, "birefringence_at_long_wavelengths": 0.182, "birefringence_at_589_nm": 0.212, "abbe_number": 26, "onset_of_direct_absorption_at_1_per_μm_eV": 5.21, "onset_above_band_gap_eV": 0.1, "onset_of_direct_absorption_at_10_per_μm_eV": 5.3, "direct_absorption_at_589_nm_per_μm": 0, "efficiency_of_an_ideal_solar_cell_0.5_μm_thick_by_direct_absorption_percent": 0.0}, "structure": {"cell": {"a": 4.582, "b": 7.473, "c": 8.328, "alpha": 111.59, "beta": 99.81, "gamma": 105.77}, "sites": [["K", "2i", 0.025, 0.3379, 0.1757], ["As", "2i", 0.3247, 0.1632, 0.7186], ["Br", "2i", 0.4438, 0.7702, 0.5845], ["F", "2i", 0.2656, 0.1299, 0.9148], ["F", "2i", 0.2609, 0.7382, 0.1764], ["F", "2i", 0.3433, 0.425, 0.8115]], "relaxed_in": "r²SCAN", "starting_structure": "a calculated one from the Open Quantum Materials Database"}, "ground_state": {"method": "r²SCAN", "program": "dft", "energy_above_hull_meV_per_atom": 0, "magnetic_order": "none"}, "notes_on_the_results": {"notes": ["Every transition is moved up by 0.68 eV, which makes the least direct gap 5.20 eV, as in HSE06. The band gap in HSE06 is 5.11 eV, and without phonons nothing is absorbed between the two.", "The transition across r²SCAN's least direct gap, at the zone-boundary point k = (0, 0.5, −0.5), is allowed: its Kane energy 2|p|²/m is 1.55 eV, as a mean over polarisations.", "Some polarisation reaches 1 per μm at 5.20 eV, and at 5.41 eV all of them do, a spread of 0.21 eV. The first polarisation lies at 24° from b and the last at 47° from c, 88° apart.", "Up to 12 eV, the mean ε₂, smoothed by 0.1 eV, has peaks of 4.7 at 6.2 eV, 1.6 at 8.1 eV and 2.8 at 9.9 eV.", "Spin–orbit coupling, which is left out, narrows the band gap by 0.07 eV, and may move the onsets by as much."]}, "run_times": {"this_property": ["HSE06 single point with band energies (12 atoms, 36 k-points, bands at 8 k-points): 21 s on 16 vCPUs (Intel Xeon).", "r²SCAN single point with independent-particle optics (12 atoms, 84 k-points, 99 bands, k·p interpolation between the k-points): 97 s on 4 vCPUs (Intel Xeon).", "r²SCAN single point with independent-particle optics (12 atoms, 84 k-points, 1 k-point for the optics, 28 empty bands): 45 s on 4 vCPUs (Intel Xeon).", "Together these used 15 vCPU-minutes."]}}